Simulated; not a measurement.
{"formula": "Cu4Ti7S16", "space_group": "R3m", "property": "surface energy and work function", "of": {"face": "(1 0 -1 1)", "terminations": ["4 S, with Cu at 0.39 Å, 3 Ti at 0.74 Å and Cu at 1.13 Å beneath it as cut", "Cu, with 3 S at 0.71 Å beneath it as cut"]}, "method": {"name": "r²SCAN on a slab", "program": "dft", "known_error": "In our r²SCAN tests, work functions were 0.2 eV too low on average and up to 0.7 (37 faces of 16 crystals), and five elements' mean surface energies within 21% of measurement; compounds' are untested."}, "notes": ["The surface stress is rough: in our test on one face of a metal, it went from 0.8 to 1.9 N/m with the mesh and the thickness.", "The cut breaks 7.3 Ti–S (2.39 to 2.45 Å) and 4.9 Cu–S (2.25 to 2.48 Å) bonds per nm², for the two new faces together.", "The slab's two sides differ, so its energy and stress are their means, and any pair of numbers is in the order of the terminations.", "The slab is bare and stoichiometric. A learned potential (PET-OMat) chose its cut and starting positions, from which r²SCAN relaxed it, with its middle held. A reconstruction may have been missed, and no other thickness was tried.", "The remaining notes are on the crystal's structure and ground state.", "r²SCAN puts Cu's and Ag's filled d levels too high, so such a compound's gap is typically 0.6 to 1.1 eV too narrow, and can close."], "caution": "Some of these results are doubtful; see the notes after them.", "structure": {"cell": {"a": 7.036, "c": 34.608}, "sites": [["Cu", "3a", 0, 0, 0], ["Cu", "3a", 0, 0, 0.1221], ["Cu", "3a", 0, 0, 0.3108], ["Cu", "3a", 0, 0, 0.6218], ["Ti", "3a", 0, 0, 0.8157], ["Ti", "9b", 0.1627, 0.8373, 0.3939], ["Ti", "9b", 0.1677, 0.8323, 0.8944], ["S", "3a", 0, 0, 0.1875], ["S", "3a", 0, 0, 0.4337], ["S", "3a", 0, 0, 0.6879], ["S", "3a", 0, 0, 0.9342], ["S", "9b", 0.1574, 0.8426, 0.7689], ["S", "9b", 0.16, 0.84, 0.2667], ["S", "9b", 0.1726, 0.8274, 0.5203], ["S", "9b", 0.1727, 0.8273, 0.0215]], "relaxed_in": "r²SCAN", "starting_structure": "a guess, made by putting other elements into another crystal's structure, and relaxing or resizing it with learned potentials", "slab": {"atoms": 54, "thickness_A": 12.0, "surface_cell": {"a": 7.04, "b": 12.23, "gamma": 106.7}}}, "values": {"mean_surface_energy_J_per_m2": 0.58, "work_function_eV": [5.62, 5.41], "mean_tensile_surface_stress_averaged_over_directions_N_per_m": 0.5, "outer_atoms_move_out_from_slab_middle_A": [{"S": {"least": -0.03, "greatest": 0.2}}, {"Cu": -0.87}]}, "ground_state": {"method": "r²SCAN", "program": "dft", "energy_above_hull_meV_per_atom": 0, "magnetic_order": "none"}, "notes_on_the_results": {"notes": ["Relaxing forms new Cu–Ti bonds of 2.63 Å.", "It moves Cu atoms by up to 1.0 Å, so the values are of a face that has rearranged, and may no longer end as it was cut.", "Another cut of this face gives 0.59 J/m², as the mean of its two sides."]}, "run_times": {"this_property": ["The learned potential PET-OMat, first guess at the structure, which DFT may not use (27 atoms): 12 s on 4 vCPUs (AMD EPYC).", "The learned potential PET-OMat, screening and relaxations of candidate slabs, 4 runs: from 2.1 min (at most 112 atoms, 1 face) to 12 min (at most 112 atoms, 12 faces) on 16 vCPUs (AMD EPYC), summing to 22 min.", "r²SCAN relaxation in a fixed cell, 5 runs (cell with vacuum): from 51 s (27 atoms, 36 k-points, 5 steps) to 5.3 min (81 atoms, 18 k-points, 7 steps) on 16 vCPUs, summing to 13 min.", "r²SCAN single point, 10 runs: from 18 s (27 atoms, 64 k-points, cell with vacuum) to 8.8 min (54 atoms, 240 k-points) on 16 vCPUs (Intel Xeon), summing to 38 min.", "Together these used 19 vCPU-hours.", "These runs were for 5 cuts of its faces together."]}}